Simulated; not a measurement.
{"formula": "Ba2GeAs2", "space_group": "P2_1/c", "property": "point defect", "of": {"defect": "P on As's site", "site": ["As", "4e", 0.2363, 0.6003, 0.6637]}, "method": {"name": "r²SCAN+rVV10 supercell at one k-point, searched from several starting structures in PBEsol, corrected for its size, and set against HSE06's band edges", "program": "VASP 6.6.1, with our DFT code for the band edges and the permittivity, and pydefect 0.10.1 for the correction"}, "notes": ["Charges from +2 to −2 were calculated, in a supercell of 60 atoms whose images lie 9.7 Å apart. There, at one mean-value k-point, away from Γ, VASP relaxed 15 defect structures with PBEsol, and then, with r²SCAN+rVV10, the best at each charge that the defect held. A relaxation stops, often at its first step in the second functional, once it is predicted to gain under 4 meV more in the first or 8 meV in the second, and that gain is counted. One that runs out of steps may have up to 50 meV left. The size correction (after Kumagai and Oba) uses a static permittivity of 14.9 to 18.9 by axis. Of two sites it is on the one that is lowest at a charge of 0, by 0.02 eV in PBEsol. Its other charges were started only there, and on another site its levels may differ.", "An electron that might trap itself beside it wasn't sought. Only the nearest neighbours are listed, so longer bonds may be left out."], "caution": "Some of these results are doubtful; see the notes after them.", "values": {"stable_charges": null, "transition_levels": null, "formation_energy_with_fermi_level_at_valence_band_top_eV": null, "formation_energy_with_fermi_level_in_mid_gap_eV": null}, "structure": {"cell": {"a": 8.743, "b": 9.69, "c": 7.662, "beta": 106.04}, "sites": [["Ba", "4e", 0.0034, 0.1418, 0.2577], ["Ba", "4e", 0.4824, 0.6625, 0.1022], ["Ge", "4e", 0.3604, 0.0318, 0.9756], ["As", "4e", 0.2363, 0.6003, 0.6637], ["As", "4e", 0.2436, 0.099, 0.6671]], "relaxed_in": "r²SCAN+rVV10", "starting_structure": "a calculated one from the Materials Project"}, "ground_state": {"method": "r²SCAN+rVV10", "program": "our DFT code", "energy_above_hull_meV_per_atom": 0, "magnetic_order": "none"}, "notes_on_the_results": {"notes": ["The band edges are HSE06's, by our DFT code, 0.9 eV apart. Aligned by the mean electrostatic potential, HSE06's valence-band top lies 0.15 eV below r²SCAN+rVV10's, and its conduction-band bottom 0.10 eV above r²SCAN+rVV10's, whose gap is 0.66 eV with the supercell's settings. Unless it is said below, a deep level stays put while those edges move, so its depth changes by that edge's shift.", "The defect's levels aren't settled, since the search for a trapped hole found only one that is spread over many atoms, whose depth this method can't give.", "What follows is what came out all the same, and none of it is settled. The states that are counted give no level in the gap.", "At a charge of 0, it has 1 Ge at 2.30 Å, where As had 1 Ge at 2.40 Å.", "Formation energy, not settled: 0.11 eV with the Fermi level in mid-gap (0.11 eV at the valence-band top and 0.11 eV at the conduction-band bottom), under the conditions of growth that favour the defect most, with chemical potentials, counted from the elements at 0 K, of −0.41 eV for P and −0.52 eV for As, in equilibrium with solid Ba₂GeP₂ from the Materials Project.", "The remaining notes are on the crystal's structure and ground state.", "At its size, the gap in r²SCAN+rVV10 is typically 20 to 40% too narrow, by our tests, and can be under half the real one."], "on_the_method": {"known_error": "This sort of defect wasn't checked systematically, but donors' levels deeper than 0.1 eV were 0.4 eV from measured ones on average, and anion vacancies' 0.6 eV; formation energies were 0.5 eV off for Schottky and Frenkel pairs, nearly all in halides, and a like calculation of neutral oxygen vacancies was 0.8 eV off."}}, "run_times": {"this_property": ["Our DFT code, r²SCAN single point (20 atoms, 16 k-points): 16 s on 4 vCPUs (AMD EPYC).", "Our DFT code, r²SCAN single point (20 atoms, 72 k-points): 14 s on 16 vCPUs (AMD EPYC).", "Our DFT code, r²SCAN single point with band energies, 3 runs (20 atoms, 40 k-points): from 13 s (bands at 29 k-points) to 34 s (bands at 99 k-points) on 16 vCPUs (AMD EPYC), summing to 62 s.", "Our DFT code, HSE06 single point with band energies (20 atoms, 24 k-points, bands at 3 k-points): 4.5 min on 32 vCPUs (AMD EPYC).", "Our DFT code, r²SCAN single point with band energies (20 atoms, 36 k-points, bands at 4 k-points): 10 s on 16 vCPUs (Intel Xeon).", "Our DFT code, r²SCAN DFPT Γ-point phonons, permittivity and Born charges with their ground state (20 atoms, 40 k-points, further k-points of its own for the field's response): 3.9 min on 16 vCPUs (AMD EPYC).", "pydefect, finite-size charge corrections, 17 runs: 2 to 3 s each on 4 vCPUs (AMD EPYC), summing to 41 s.", "Its runs, timed or not, include those on the perfect crystal, and any on an element, but not those behind its hull of competing phases."]}}